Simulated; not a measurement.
{"formula": "CaSnO3", "space_group": "Pnma", "property": "Mössbauer parameters", "of": {"nucleus": "119Sn"}, "method": {"name": "r²SCAN", "program": "dft", "known_error": "In our tests its isomer shifts missed 27 measured ones by 0.12 mm/s on average, and its splittings were typically a quarter off, and too large for tin(II)."}, "notes": ["The parameters are for atoms at rest. The splitting has the sign of eQVzz, for the excited nucleus's tabulated quadrupole moment Q of −132 mb (Stone, IAEA, INDC(NDS)-0833, 2021).", "The isomer shift is against CaSnO₃ or SnO₂, from the density at the nucleus by a straight line that is fitted to measured shifts. How well it ranks similar crystals hasn't been tested.", "Spin–orbit coupling is left out, which can move the gradients at and beside Sn. In our tests it moved some heavy elements' by next to nothing, and Bi's in Bi₂Se₃ by over half.", "Where the asymmetry is near 1, the signs and Vzz's axis say little.", "The remaining notes are on the crystal's structure and ground state.", "The gap in r²SCAN is typically 20 to 30% too narrow, by our tests."], "values": {"sites": {"Sn": {"isomer_shift_mm_per_s": 0.07, "quadrupole_splitting_mm_per_s": 0.15, "Vzz_1e21_V_per_m2": -1.63, "asymmetry": 0.95, "Vzz_axis": "at 45° to its shortest bond (to O)"}}}, "structure": {"cell": {"a": 5.684, "b": 7.894, "c": 5.513}, "sites": [["Ca", "4c", 0.0533, 0.25, 0.4859], ["Sn", "4a", 0, 0, 0], ["O", "4c", 0.4615, 0.25, 0.6034], ["O", "8d", 0.2012, 0.5542, 0.6978]], "relaxed_in": "r²SCAN", "starting_structure": "a measured one from the Crystallography Open Database"}, "ground_state": {"method": "r²SCAN", "program": "dft", "energy_above_hull_meV_per_atom": 0, "magnetic_order": "none"}, "notes_on_the_results": {"notes": ["By Löwdin's projections, Sn's valence shell holds 0.78 s and 1.51 p electrons, of which the p orbital along the axis of Vzz holds 0.52 electrons, and the two across it 0.50 each on average. These counts move charge from anions to cations, so they compare only between sites with like neighbours, and to about 0.03 electron. So small an imbalance says little about the gradient. In a few test crystals an s electron was worth about +3.6 mm/s of shift, and a p electron −0.4."]}, "run_times": {"this_property": ["r²SCAN single point with electric field gradients (20 atoms, 150 k-points): 12 s on 4 vCPUs (AMD EPYC).", "r²SCAN single point (20 atoms, 150 k-points): 26 s on 4 vCPUs (AMD EPYC).", "Together these used 2.5 vCPU-minutes."]}}